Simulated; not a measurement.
{"formula": "Sr2EuCu2RuO8", "space_group": "P4/mmm", "property": "band gap", "method": {"name": "HSE06, without phonons or spin–orbit coupling", "program": "dft", "known_error": "In our tests on 44 magnetic insulators of 3d metals, HSE06 missed the measured gap, mostly an edge of absorption, by 0.7 eV on average, and was usually too wide."}, "notes": ["Whether the gap is direct is judged in the zone of the magnetic cell, which is twice as large as the crystal's primitive cell and folds its bands.", "HSE06 with spin–orbit coupling isn't set up here for magnets.", "Spin–orbit coupling, which is left out, splits a partly filled f shell, and may change this gap markedly.", "The remaining notes are on the crystal's structure and ground state.", "r²SCAN can make the volume of a compound of divalent Eu 5% too small. It also binds trivalent Eu too weakly, by about 0.6 eV for each Eu atom beyond its usual error, in our test against measurement. r²SCAN binds monovalent Cu in oxides too weakly against divalent Cu and the metal, by about 0.1 eV for each Cu atom in our test against measurement. So it makes Cu₂O unstable against CuO and Cu, though the real one is stable.", "r²SCAN can give a metal moments that are too large, or that the real one lacks, and can choose the wrong order."], "caution": "Some of these results are doubtful; see the notes after them.", "values": {"band_gap_eV": 1.24, "gap_type": "indirect", "least_direct_gap_eV": 1.65, "band_gap_with_spin_orbit_eV": null}, "structure": {"cell": {"a": 3.849, "c": 11.538}, "sites": [["Sr", "2g", 0, 0, 0.3073], ["Eu", "1a", 0, 0, 0], ["Cu", "2h", 0.5, 0.5, 0.1419], ["Ru", "1d", 0.5, 0.5, 0.5], ["O", "2e", 0, 0.5, 0.5], ["O", "2h", 0.5, 0.5, 0.3322], ["O", "4i", 0, 0.5, 0.1304]], "relaxed_in": "r²SCAN", "starting_structure": "a calculated one from the Open Quantum Materials Database"}, "ground_state": {"method": "r²SCAN", "program": "dft", "energy_above_hull_meV_per_atom": 5, "band_gap_eV": 0.0, "magnetic_order": "antiferromagnetic"}, "notes_on_the_results": {"notes": ["HSE06 can hold up moments and open a false gap in a compound of a 4d or 5d metal that is really a metal, as many ruthenates and molybdates are.", "The structure was relaxed as a metal's, since r²SCAN leaves it no gap.", "The remaining notes are on the crystal's structure and ground state.", "Its Eu has a moment of about 6 μB, which marks it as trivalent, or nearly so. The real trivalent ion has no moment in its ground state, since its orbital moment, which is left out here, cancels its spin. r²SCAN also puts its one empty majority-spin 4f level at or just above the Fermi level, which closes any real gap or makes it far too narrow.", "r²SCAN puts europium's filled 4f states too high, which often closes a gap. In that functional the crystal's electrons nearly fill whole bands, so the real one may well be a semiconductor.", "The ground state leaves out spin–orbit coupling, which is strong on Ru, and can change or remove the moments, and with them the order and any gap."]}, "run_times": {"this_property": ["HSE06 single point with band energies (28 atoms, 75 k-points, bands at 6 k-points, spin-polarised): 2.5 min on 32 vCPUs (AMD EPYC)."]}}